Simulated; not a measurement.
{"formula": "SrCaGaGeN", "space_group": "P2_1/m", "property": "elastic stiffness", "method": {"name": "r²SCAN, from the stresses under strains of about 1% with the atoms relaxed, at 0 K", "program": "dft", "known_error": "In our tests of r²SCAN on semiconductors and insulators without moments, the bulk modulus was typically 6% from the measured one (167 crystals), and the shear modulus 4%, mostly too high (57)."}, "notes": ["The constants are the independent ones, in Voigt's notation, with x along a and y in the plane of a and b.", "The first three moduli are a polycrystal's, as Hill's means of Reuss's and Voigt's bounds, and they give the sound speeds and the Debye temperature. The hydrostatic bulk modulus is a single crystal's, in the limit of zero pressure. The minimum conductivity is Cahill's estimate of what vibrations alone would carry in the same solid fully disordered, at high temperature, and isn't the crystal's.", "An elastically stable crystal can still have unstable vibrations."], "caution": "The crystal's structure or ground state is in some doubt; see the notes after the results.", "values": {"bulk_modulus_GPa": 57.0, "shear_modulus_GPa": 38.2, "young_modulus_GPa": 93.7, "poisson_ratio": 0.23, "elastically_stable": true, "elastic_constants_GPa": {"C11": 126, "C12": 29.7, "C13": 34.1, "C22": 150, "C23": 20.8, "C33": 87.3, "C44": 34.9, "C55": 35.8, "C66": 34.9, "C15": 5.2, "C25": 5.4, "C35": 10.7, "C46": 7.9}, "density_g_per_cm3": 4.33, "hydrostatic_bulk_modulus_GPa": 54.7, "bulk_modulus_bounds_GPa": [54.7, 59.3], "shear_modulus_bounds_GPa": [36.6, 39.8], "universal_anisotropy_index": 0.51, "bulk_over_shear_modulus": 1.49, "young_moduli_along_x_y_z_GPa": [110, 141, 74.7], "linear_compressibilities_along_x_y_z_per_TPa": [4.54, 4.64, 9.07], "longitudinal_sound_speed_km_per_s": 4.99, "transverse_sound_speed_km_per_s": 2.97, "mean_sound_speed_km_per_s": 3.29, "debye_temperature_K": 351, "minimum_lattice_thermal_conductivity_W_per_m_K": 0.78}, "structure": {"cell": {"a": 6.769, "b": 3.995, "c": 8.494, "beta": 108.36}, "sites": [["Sr", "2e", 0.1914, 0.25, 0.3765], ["Ca", "2e", 0.1876, 0.25, 0.9669], ["Ga", "2e", 0.5345, 0.25, 0.7734], ["Ge", "2e", 0.6795, 0.25, 0.2882], ["N", "2e", 0.8276, 0.25, 0.8421]], "relaxed_in": "r²SCAN", "starting_structure": "a calculated one from the Open Quantum Materials Database"}, "ground_state": {"method": "r²SCAN", "program": "dft", "energy_above_hull_meV_per_atom": 0, "magnetic_order": "none"}, "notes_on_the_results": {"notes": ["The remaining notes are on the crystal's structure and ground state.", "In r²SCAN, a gap as narrow as this crystal's is often half the real one, or less."]}, "run_times": {"this_property": ["r²SCAN relaxation in a fixed cell for the elastic constants, 9 runs (10 atoms, 1,360 k-points): from 93 s (3 steps) to 5.8 min (7 steps) on 16 vCPUs (AMD EPYC), summing to 34 min.", "r²SCAN single point for the elastic constants (10 atoms, 1,360 k-points): 25 s on 16 vCPUs (AMD EPYC).", "Together these used 9.3 vCPU-hours."]}}